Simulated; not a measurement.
{"formula": "BaCrF5", "space_group": "C2/c", "property": "orbital make-up of the electronic states", "method": {"name": "r²SCAN+U (U = 1 eV on Cr), with Löwdin's projections of the states", "program": "our DFT code", "known_error": "In our tests on eleven compounds of Cr to Ni, VASP's U, which acts on other orbitals than our DFT code's, gave the d states 1 to 9 points more of the valence edge, in one made the lowest empty state another band's, and moved the d states' centre up by up to 0.4 eV and the anion's p down by up to 0.6 in the five where those were compared, while another choice of orbitals often changes a share by 10 to 60% of itself."}, "notes": ["Our DFT code projects the states on free atoms' orbitals, made orthogonal by Löwdin's method, and our own script averages over energy, so counts and shares are approximate.", "A shell's centre is the mean energy of the middle 80% of its filled states, over all its element's atoms, and its marks are the means around their 10% and 90% points. Its count includes its share of the bonds, so a formally empty shell has one too.", "What a shell has below the lowest energy that is counted, as in the 2s bands of N, O and F, is left out, so its count can be short.", "Energies are from the valence-band top, and states are counted down to −12 eV, or −17 for Ba 5p. A shell may have gaps between its marks, so its centre is a mean and needn't be a level. Weight in a distant band can pull a mark far out, and the centre too.", "The U lowers the filled states of the shell that it acts on and raises the empty ones, so these figures depend on its size.", "The shares of the highest filled and the lowest empty state are means over any states that are degenerate with them. Those within 0.3 eV can differ, since a flatter band nearby can outweigh that state.", "The rest of the states lies in shells that aren't named, such as most elements' outer s, or in no orbital, as between the atoms. Most metals' empty p shells aren't projected on, so their neighbours' counts and shares take in part of that weight.", "The empty d shell of Ba is projected on for the shares, and not for the counts.", "The d shell of Ba is wide enough to take in part of the neighbours' states, so its weight in the filled states can be too high.", "These states are calculated without spin–orbit coupling, which would split Ba 5p.", "The remaining notes are on the crystal's structure and ground state.", "In our tests on five chlorides and bromides, the gap in r²SCAN with a U was up to 1.5 eV too narrow. We have tested no fluoride, whose gap may be several eV too narrow.", "r²SCAN+U can choose the wrong magnetic order, or give one to a crystal that really has none."], "caution": "The crystal's structure or ground state is in some doubt; see the notes after the results.", "values": {"filled_shells": {"Ba 5p": {"electrons_per_atom": 5.9, "centre_eV": -10.4, "lower_mark_eV": -10.6, "upper_mark_eV": -8.6}, "Cr 3d": {"electrons_per_atom": 3.8, "centre_eV": -2.14, "lower_mark_eV": -4.8, "upper_mark_eV": -0.1}, "F 2p": {"electrons_per_atom": 5.7, "centre_eV": -3.45, "lower_mark_eV": -5.0, "upper_mark_eV": -2.2}}, "shares_within_0.3_eV_of_the_valence_band_top_percent": {"Cr 3d": 65, "F 2p": 31, "Ba 5d": 1, "the rest": 3}, "shares_within_0.3_eV_of_the_conduction_band_bottom_percent": {"Cr 3d": 80, "F 2p": 10, "Ba 5d": 1, "the rest": 9}, "shares_of_the_highest_filled_state_percent": {"Cr 3d": 64, "F 2p": 32, "the rest": 3}, "shares_of_the_lowest_empty_state_percent": {"Cr 3d": 81, "F 2p": 8, "Ba 5d": 1, "the rest": 10}}, "structure": {"cell": {"a": 9.626, "b": 7.073, "c": 7.866, "beta": 113.99}, "sites": [["Ba", "4e", 0, 0.4516, 0.25], ["Cr", "4a", 0, 0, 0], ["F", "4e", 0, 0.0545, 0.25], ["F", "8f", 0.0226, 0.2662, 0.975], ["F", "8f", 0.2116, 0.0323, 0.6085]], "relaxed_in": "r²SCAN+U (U = 1 eV on Cr)", "starting_structure": "a calculated one from the Alexandria database"}, "ground_state": {"method": "r²SCAN+U", "program": "our DFT code", "energy_above_hull_meV_per_atom": 95, "magnetic_order": "antiferromagnetic"}, "notes_on_the_results": {"notes": ["The highest energy at which Ba 5p holds most of the states is −10.23 eV, and the next band begins 4.20 eV above that.", "The remaining notes are on the crystal's structure and ground state.", "The crystal lies 95 meV per atom above another structure of this formula, one from the Materials Project in space group P2_12_12_1.", "In rougher runs, whose k-points may differ, another magnetic order lies only 3.0 meV per Cr above the one that is given, and has a gap in r²SCAN+U that is about 0.4 eV narrower."]}, "run_times": {"this_property": ["Our DFT code, r²SCAN+U single point with density of states, 2 runs (14 atoms, 100 k-points, 800-point k-mesh for the density of states, spin-polarised): 83 to 84 s each on 16 vCPUs (AMD EPYC).", "Of these, the runs added for the analysis of the shells (methods run: r²SCAN+U) used 22 vCPU-minutes.", "Of these, the runs added for the analysis of the band edges (methods run: r²SCAN+U) used 22 vCPU-minutes.", "A calculation may also rest on runs that weren't added for it."]}}